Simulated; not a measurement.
{"formula": "Nb2O5", "space_group": "C2/m", "property": "large polarons", "method": {"name": "r²SCAN, by Fröhlich's model and Feynman's solution of it, from the band masses, the Born charges and the vibrations at Γ", "program": "dft", "known_error": "In our tests on six simple semiconductors and halides, the electrons' coupling lay within 20% of the value that follows from measurements in five (listed by Devreese, arXiv:cond-mat/0004497) and was half of it in CuCl (whose measured phonon we took from memory), and holes, edges of d or f bands and compounds of Pb, Bi or Po weren't tested."}, "notes": ["The remaining notes are on the crystal's structure and ground state.", "The gap in r²SCAN is typically 20 to 30% too narrow, by our tests."], "caution": "Some of these results are doubtful; see the notes after them.", "values": {"electron_frohlich_coupling": null, "electron_polaron_binding_meV": null, "electron_polaron_mass_m_e": null, "hole_frohlich_coupling": null, "hole_polaron_binding_meV": null, "hole_polaron_mass_m_e": null, "mean_longitudinal_polar_phonon_meV": null}, "structure": {"cell": {"a": 28.752, "b": 3.8, "c": 17.712, "beta": 125.08}, "sites": [["Nb", "4i", 0.0203, 0, 0.3707], ["Nb", "4i", 0.0613, 0, 0.1015], ["Nb", "4i", 0.0751, 0, 0.9024], ["Nb", "4i", 0.1122, 0, 0.6332], ["Nb", "4i", 0.1548, 0, 0.3714], ["Nb", "4i", 0.2079, 0, 0.9021], ["Nb", "4i", 0.2476, 0, 0.6325], ["Nb", "4i", 0.3417, 0, 0.8994], ["O", "4i", 0.015, 0, 0.9403], ["O", "4i", 0.0246, 0, 0.7828], ["O", "4i", 0.0522, 0, 0.6481], ["O", "4i", 0.0652, 0, 0.5004], ["O", "4i", 0.0919, 0, 0.3687], ["O", "4i", 0.102, 0, 0.2238], ["O", "4i", 0.1298, 0, 0.0742], ["O", "4i", 0.1447, 0, 0.9132], ["O", "4i", 0.1689, 0, 0.7802], ["O", "4i", 0.1875, 0, 0.6371], ["O", "4i", 0.2082, 0, 0.5012], ["O", "4i", 0.23, 0, 0.3581], ["O", "4i", 0.2734, 0, 0.0615], ["O", "4i", 0.2855, 0, 0.9148], ["O", "4i", 0.3041, 0, 0.7764], ["O", "4i", 0.3311, 0, 0.6404], ["O", "4i", 0.3764, 0, 0.3557], ["O", "4i", 0.4114, 0, 0.0551], ["O", "4i", 0.4255, 0, 0.9113], ["O", "4i", 0.4808, 0, 0.6472]], "relaxed_in": "r²SCAN", "starting_structure": "a calculated one from the Materials Project"}, "ground_state": {"method": "r²SCAN", "program": "dft", "energy_above_hull_meV_per_atom": 0, "magnetic_order": "none"}, "notes_on_the_results": {"notes": ["A vibration at Γ is imaginary, at 83i cm⁻¹, so the crystal would distort. That vibration's kinetic energy is 90% Nb and 10% O. The model can't be solved with that vibration. ε∞, which doesn't depend on the vibrations, is 4.88."]}, "run_times": {"this_property": ["r²SCAN DFPT Γ-point phonons, permittivity and Born charges with their ground state (56 atoms, 40 k-points, further k-points of its own for the field's response): 7.0 min on 16 vCPUs (AMD EPYC).", "r²SCAN single point with band energies, 2 runs (56 atoms, 20 k-points): 44 s (bands at 105 k-points) and 1.9 min (bands at 189 k-points) on 16 vCPUs.", "Together these used 2.6 vCPU-hours."]}}